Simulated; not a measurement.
{"formula": "C4H7CuNO5", "space_group": "P2_1/c", "property": "band gap", "method": {"name": "HSE06, without phonons or spin–orbit coupling", "program": "dft", "known_error": "In our tests on nine magnetic oxides of copper, HSE06's gap was always wider than the measured one, by 1.4 eV on average."}, "notes": ["The least direct gap is taken within one spin.", "HSE06's band edges were sought on its k-mesh, at points where the ground state's bands lie at or near their edges, and where its own levels pointed to a narrower gap. So a place that symmetry doesn't fix is usually taken from those bands, and is only rough.", "Excitations within a partly filled d shell can absorb light far below this gap.", "Coordinates of k are in the reciprocal axes of the conventional cell.", "The remaining notes are on the crystal's structure and ground state.", "r²SCAN binds monovalent Cu in oxides too weakly against divalent Cu and the metal, by about 0.1 eV for each Cu atom in our test against measurement. So it makes Cu₂O unstable against CuO and Cu, though the real one is stable.", "r²SCAN+rVV10 can choose the wrong magnetic order, or give one to a crystal that really has none."], "caution": "The crystal's structure or ground state is in some doubt; see the notes after the results.", "structure": {"cell": {"a": 5.664, "b": 9.86, "c": 11.758, "beta": 99.49}, "sites": [["N", "4e", 0.0455, 0.1514, 0.2478], ["H", "4e", 0.0134, 0.5111, 0.3882], ["H", "4e", -0.0671, 0.2095, 0.287], ["H", "4e", -0.0266, 0.5441, 0.8086], ["H", "4e", 0.267, 0.6078, 0.3745], ["H", "4e", 0.1465, 0.0624, 0.4106], ["H", "4e", 0.3498, 0.2342, 0.9533], ["H", "4e", 0.4047, 0.6864, 0.5826], ["Cu", "4e", 0.3384, 0.2399, 0.7303], ["C", "4e", -0.0008, 0.2039, 0.0402], ["C", "4e", 0.0735, 0.6129, 0.3688], ["C", "4e", 0.116, 0.0317, 0.3199], ["C", "4e", 0.3486, 0.5272, 0.7919], ["O", "4e", 0.1167, 0.7036, 0.5593], ["O", "4e", 0.1926, 0.2276, 0.5678], ["O", "4e", 0.374, 0.6548, 0.806], ["O", "4e", 0.4183, 0.1851, 0.894], ["O", "4e", 0.4973, 0.0504, 0.2594]], "relaxed_in": "r²SCAN+rVV10", "starting_structure": "a measured one from the Crystallography Open Database"}, "values": {"band_gap_eV": 4.02, "gap_type": "between opposite spins", "valence_top_at": "near k = (0.14, 0, −0.23)", "conduction_bottom_at": "Γ", "least_direct_gap_eV": 4.33, "least_direct_gap_at": "Γ", "sizes_of_the_largest_moments_within_atomic_spheres_μB": {"Cu": 0.75}}, "ground_state": {"method": "r²SCAN+rVV10", "program": "dft", "energy_above_hull_meV_per_atom": 144, "band_gap_eV": 1.66, "magnetic_order": "ferromagnetic", "kind_of_order_is_decided_in_this_method": false}, "notes_on_the_results": {"notes": ["The valence top is in the majority spin, and the conduction bottom in the other.", "At their nearest, the two edges' k-points lie 0.18 Å⁻¹ apart.", "The remaining notes are on the crystal's structure and ground state.", "The crystal's relaxation moved far from the starting structure.", "Its volume ends 7% smaller and its cell's a ends 14% shorter than in the measured structure from which it began. The calculation leaves out thermal and zero-point expansion.", "The magnetic order is undecided, since the lowest states are too close to rank with confidence.", "The gap depends on the order: in r²SCAN+rVV10 and on the same k-points, another state, with opposed spins and no net moment, has a gap that is 0.15 eV wider."]}, "run_times": {"this_property": ["HSE06 single point with band energies (72 atoms, 16 k-points, bands at 7 k-points, spin-polarised): 68 s on 32 vCPUs (AMD EPYC)."]}}